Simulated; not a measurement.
{"material": "amorphous Si₅₉Al₂₂B₁₉ oxynitride with 49% N", "family": "silicate glasses and oxynitrides", "design": {"base": "Si", "second": "Al", "second_percent": 22, "third": "B", "third_percent": 19, "fourth": null, "fourth_percent": 0, "nitrogen": 49}, "nominal_atomic_percent": {"Al": 9.01, "B": 7.78, "N": 28.93, "O": 30.11, "Si": 24.16}, "method": "One cell of this glass, which learned potentials quenched from the melt and DFT then relaxed. One cell's values scatter about the glass's. Springs kept the hot anions from pairing. So fast a quench leaves more disorder than a real glass has, and the composition may really crystallise or unmix. VASP then calculated the cells in r²SCAN+rVV10 at one k-point, without spin. A cell counts as relaxed if no force is over 0.15 eV/Å. A learned potential proposes how the ions follow a strain or a field, and directions in which it slides are pinned. That can leave one cell's modulus a fifth too high. The moduli are Voigt's averages, an upper bound. Neighbours are counted within 1.32 times the cation's usual distance to its three nearest anions, and their means are over the cations. The mean bond length averages each kind of bond's median. The formation energy is from the elements' crystals and molecules, whose runs had their own cutoff and k-meshes, with no correction. The electrons' responses are plain r²SCAN's. The spectrum is of independent electrons on a finer mesh, with the empty bands raised by HSE06's shift. Tauc's line is fitted where α is 30,000 to 200,000 per cm, and no gap is given where it ends well below the cells' lowest transitions. The index is at 633 nm, from ε∞ in a finite field, with that spectrum's dispersion.", "check_against_measurements": {"summary": "Against measurements on dense films and bulk glasses of oxides and oxynitrides, this method's mean error, and its root-mean-square error in a change, were: density 1% low and 5% (45 cases); Young's modulus 18% low and 21% (29 cases); index 1% high and 3% (34 cases); dielectric constant κ 3% low and 37% (76 cases); Tauc gap 13% low and 23% (31 cases, and 1 with no value). Over amorphous materials of all sorts, they were 1% high and 2% for 50 bond lengths, and 1% high and 13% for 53 coordination numbers. No formation energy or thermal conductivity was compared.", "properties": {"density": {"bar": "met", "least_change_taken_as_resolved": "12%"}, "Young's modulus": {"bar": "missed, with an error in a change of 21% (23% among films), against a bar of 11% and 64% for predicting no change", "least_change_taken_as_resolved": "26%"}, "refractive index": {"bar": "missed, with an error in a change of 4.1% among films, against a bar of 3.5% and 19% for predicting no change", "least_change_taken_as_resolved": "7%"}, "dielectric constant κ": {"bar": "missed, with an error in a change of 37% (45% among films), against a bar of 15% and 90% for predicting no change", "least_change_taken_as_resolved": "57%"}, "Tauc gap": {"bar": "missed, with an error in a change of 23%, against a bar of 9% and 39% for predicting no change", "least_change_taken_as_resolved": "26%"}, "mean bond length": {"bar": "missed, with an error in a change of 2.7% among films, against a bar of 2% and 22% for predicting no change", "least_change_taken_as_resolved": "4%"}, "mean coordination number": {"bar": "missed, with an error in a change of 13% (15% among films), against a bar of 10% and 69% for predicting no change", "least_change_taken_as_resolved": "17%"}}}, "caution": "Some of these results are doubtful; see the notes after them.", "atoms_in_the_cell": {"Al": 9, "B": 8, "N": 29, "O": 30, "Si": 24}, "density_g_per_cm3": 2.679, "youngs_modulus_gpa": 141.415, "mean_coordination": 3.902, "mean_bond_length_angstrom": 1.694, "formation_energy_ev_per_atom": -1.939, "static_dielectric_constant": 6.574, "refractive_index": 1.763, "tauc_gap_ev": 5.178, "bulk_modulus_gpa": 97.961, "shear_modulus_gpa": 56.144, "electronic_dielectric_constant": 3.045, "hse06_gap_between_levels_at_gamma_ev": 4.744, "failures": [], "structure_from_the_learned_potential": {"cubic_cell_side_angstrom": 10.551, "positions_angstrom": {"Al": [[0.357, 10.135, 9.462], [9.991, 9.182, 1.588], [7.878, 3.779, 1.693], [2.645, 1.682, 9.734], [7.899, 8.775, 4.183], [8.279, 9.081, 9.458], [10.328, 2.965, 9.635], [4.896, 8.592, 9.002], [2.419, 7.701, 7.272]], "B": [[9.648, 5.121, 0.903], [1.008, 10.017, 6.046], [1.949, 3.034, 0.9], [4.031, 1.973, 2.072], [6.18, 5.849, 1.389], [2.855, 0.323, 4.899], [8.645, 4.438, 9.242], [4.763, 2.738, 8.308]], "N": [[1.878, 4.144, 1.823], [1.496, 2.999, 10.127], [0.931, 8.618, 6.286], [0.874, 7.249, 8.401], [8.899, 6.961, 7.044], [2.01, 1.052, 3.963], [4.465, 7.343, 4.078], [0.716, 8.721, 0.229], [3.648, 6.243, 6.594], [7.888, 6.859, 4.411], [6.303, 9.546, 3.636], [6.548, 5.946, 6.911], [3.793, 1.606, 8.29], [2.743, 1.762, 1.265], [4.077, 10.246, 4.498], [4.745, 6.255, 1.388], [8.429, 1.87, 1.562], [9.287, 3.594, 8.248], [2.243, 7.067, 1.925], [3.583, 9.052, 7.822], [6.925, 8.4, 8.413], [4.959, 6.62, 9.026], [4.215, 3.143, 2.867], [2.254, 0.265, 6.219], [8.131, 9.558, 5.904], [9.127, 4.048, 0.048], [9.098, 5.213, 2.199], [0.208, 5.942, 0.413], [0.146, 0.258, 2.095]], "O": [[9.05, 7.561, 9.908], [8.468, 1.848, 6.213], [5.678, 8.512, 6.068], [5.258, 10.179, 9.796], [3.17, 5.484, 3.711], [9.736, 9.413, 8.329], [1.863, 0.256, 8.969], [7.804, 5.502, 9.158], [0.266, 2.832, 6.145], [6.507, 4.646, 0.941], [10.277, 2.441, 3.628], [5.923, 2.374, 8.978], [3.54, 8.151, 10.479], [6.215, 0.215, 7.4], [7.029, 3.664, 3.259], [8.698, 9.816, 0.534], [4.923, 0.949, 2.138], [10.51, 0.292, 5.648], [10.031, 1.129, 9.92], [4.595, 4.03, 7.917], [2.716, 5.613, 10.256], [9.106, 8.175, 2.728], [2.609, 9.748, 1.899], [5.785, 1.793, 4.502], [8.677, 0.399, 3.879], [5.148, 4.557, 4.916], [7.017, 6.828, 1.875], [1.983, 3.523, 4.553], [7.611, 0.595, 9.503], [8.661, 4.493, 5.727]], "Si": [[7.986, 5.986, 5.849], [4.056, 6.493, 10.392], [5.408, 0.445, 3.643], [0.928, 2.289, 4.747], [5.643, 3.323, 3.907], [9.285, 3.25, 6.587], [8.881, 0.447, 5.535], [5.065, 8.84, 4.604], [8.352, 6.59, 2.804], [4.962, 5.633, 7.612], [2.776, 3.949, 3.247], [6.796, 9.328, 6.903], [2.286, 8.49, 0.951], [3.763, 6.733, 2.665], [10.267, 7.972, 7.333], [8.601, 0.905, 0.219], [3.084, 0.094, 7.699], [1.722, 5.64, 1.006], [4.205, 5.913, 5.057], [1.804, 0.549, 2.339], [7.535, 6.726, 8.111], [0.089, 7.234, 9.893], [6.041, 0.74, 8.938], [9.498, 1.306, 2.774]]}}, "structure_relaxed_by_dft": {"cubic_cell_side_angstrom": 10.541, "positions_angstrom": {"Al": [[0.352, 10.135, 9.461], [10.003, 9.164, 1.592], [7.87, 3.77, 1.691], [2.637, 1.688, 9.722], [7.909, 8.785, 4.167], [8.27, 9.082, 9.447], [10.321, 2.98, 9.602], [4.877, 8.587, 9.01], [2.414, 7.691, 7.265]], "B": [[9.634, 5.113, 0.908], [1.009, 10.023, 6.033], [1.939, 3.046, 0.895], [4.037, 1.983, 2.054], [6.169, 5.817, 1.389], [2.858, 0.324, 4.881], [8.618, 4.424, 9.242], [4.754, 2.734, 8.301]], "N": [[1.857, 4.138, 1.839], [1.492, 3.016, 10.112], [0.928, 8.629, 6.28], [0.865, 7.232, 8.38], [8.885, 6.958, 7.039], [2.005, 1.046, 3.952], [4.461, 7.336, 4.081], [0.731, 8.707, 0.22], [3.64, 6.236, 6.601], [7.886, 6.866, 4.41], [6.307, 9.54, 3.621], [6.548, 5.942, 6.908], [3.768, 1.623, 8.267], [2.745, 1.771, 1.256], [4.076, 10.234, 4.476], [4.736, 6.226, 1.399], [8.409, 1.862, 1.57], [9.258, 3.593, 8.233], [2.24, 7.063, 1.93], [3.572, 9.041, 7.821], [6.917, 8.392, 8.408], [4.965, 6.618, 9.029], [4.206, 3.15, 2.86], [2.256, 0.276, 6.206], [8.138, 9.544, 5.905], [9.12, 4.032, 0.051], [9.088, 5.205, 2.197], [0.202, 5.936, 0.412], [0.156, 0.269, 2.076]], "O": [[9.042, 7.559, 9.887], [8.449, 1.854, 6.19], [5.687, 8.504, 6.05], [5.249, 10.171, 9.794], [3.153, 5.48, 3.723], [9.732, 9.411, 8.319], [1.863, 0.25, 8.969], [7.777, 5.494, 9.164], [0.261, 2.837, 6.156], [6.494, 4.615, 0.928], [10.263, 2.438, 3.633], [5.914, 2.354, 8.979], [3.554, 8.138, 10.481], [6.207, 0.213, 7.392], [7.016, 3.67, 3.253], [8.732, 9.81, 0.521], [4.941, 0.965, 2.12], [10.506, 0.315, 5.622], [10.02, 1.15, 9.895], [4.606, 4.032, 7.921], [2.708, 5.606, 10.255], [9.097, 8.168, 2.715], [2.618, 9.741, 1.898], [5.773, 1.793, 4.5], [8.674, 0.375, 3.867], [5.136, 4.555, 4.919], [7.008, 6.802, 1.873], [1.984, 3.506, 4.576], [7.613, 0.565, 9.5], [8.649, 4.494, 5.706]], "Si": [[7.978, 5.989, 5.843], [4.058, 6.471, 10.391], [5.41, 0.446, 3.625], [0.924, 2.268, 4.762], [5.631, 3.323, 3.906], [9.265, 3.256, 6.575], [8.87, 0.447, 5.527], [5.069, 8.836, 4.59], [8.344, 6.576, 2.81], [4.966, 5.632, 7.613], [2.761, 3.941, 3.262], [6.797, 9.313, 6.898], [2.296, 8.481, 0.954], [3.757, 6.723, 2.672], [10.253, 7.973, 7.317], [8.605, 0.91, 0.221], [3.082, 0.097, 7.693], [1.711, 5.631, 1.018], [4.195, 5.911, 5.065], [1.816, 0.56, 2.323], [7.53, 6.716, 8.116], [0.09, 7.219, 9.874], [6.051, 0.726, 8.933], [9.49, 1.304, 2.77]]}}, "notes_on_the_results": {"known_limit": "Over the 6 cells of amorphous Si₅₉Al₂₂B₁₉ oxynitride with 49% N, 4 of the 47 B atoms have only two neighbours. The learned potential's fast quench often leaves such atoms, so boron's coordination here, and the properties that depend on it, needn't be a real glass's."}, "run_times": ["melt and quench on the learned potential PET-MAD-S 1.6 (with VASP's single points, to correct its pressure), 5 runs (98 to 100 atoms): 6,607 to 6,892 s each on 4 vCPUs (AMD EPYC).", "r²SCAN+rVV10 relaxation in VASP, 6 runs (98 to 100 atoms): 217 to 472 s each on 16 vCPUs (AMD EPYC, Intel Xeon).", "r²SCAN response to a field in VASP, 4 runs (98 to 100 atoms): 472 to 958 s each on 16 vCPUs (AMD EPYC, Intel Xeon).", "r²SCAN+rVV10 force constants in VASP, 4 runs (98 to 100 atoms): 430 to 748 s each on 16 vCPUs (AMD EPYC).", "r²SCAN+rVV10 elastic constants in VASP, 6 runs (98 to 100 atoms): 584 to 2,668 s each on 16 vCPUs (AMD EPYC, Intel Xeon).", "HSE06 levels in VASP, 4 runs (98 to 100 atoms): 116 to 125 s each on 16 vCPUs (AMD EPYC).", "r²SCAN optical spectrum in VASP, 4 runs (98 to 100 atoms): 419 to 848 s each on 16 vCPUs (AMD EPYC, Intel Xeon).", "melt and quench on the learned potential PET-MAD-S 1.6 (100 atoms): 4,388 s on 4 vCPUs (Intel Xeon)."]}